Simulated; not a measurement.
{"formula": "Ba2Bi2O5", "space_group": "P4/mmm", "property": "band gap", "method": {"name": "HSE06, without phonons or spin–orbit coupling, but for the values that name the coupling", "program": "dft", "known_error": "In our tests HSE06 closed several narrow gaps, of up to 0.3 eV, and an optical one of 0.75 eV. A zero can also be false where the real crystal has a lower symmetry."}, "notes": ["The calculation keeps the crystal's symmetry, so it could miss a gap that needs orbitals or charges to order, or atoms to pair."], "caution": "The crystal's structure or ground state is in some doubt; see the notes after the results.", "values": {"band_gap_eV": 0.0, "band_gap_with_spin_orbit_eV": 0.0}, "structure": {"cell": {"a": 4.553, "c": 7.835}, "sites": [["Ba", "1a", 0, 0, 0], ["Ba", "1b", 0, 0, 0.5], ["Bi", "2h", 0.5, 0.5, 0.2677], ["O", "1c", 0.5, 0.5, 0], ["O", "4i", 0, 0.5, 0.263]], "relaxed_in": "r²SCAN", "starting_structure": "a calculated one from the Open Quantum Materials Database"}, "ground_state": {"method": "r²SCAN", "program": "dft", "energy_above_hull_meV_per_atom": 94, "band_gap_eV": 0.0, "band_gap_with_spin_orbit_eV": 0.0, "magnetic_order": "none"}, "notes_on_the_results": {"notes": ["The valence and conduction bands overlap, by at least 0.21 eV.", "When HSE06 is made self-consistent with spin–orbit coupling, any gap is still under 0.05 eV.", "The remaining notes are on the crystal's structure and ground state.", "The crystal lies 94 meV per atom above another structure of this formula, one from our own calculations in space group P2_1/m.", "Another structure of this formula, one from the Materials Project in space group P2_1/c, lies 92 meV per atom below the crystal.", "The ground state's bands, in r²SCAN, touch or overlap only slightly, and that functional can close a real gap."]}, "run_times": {"this_property": ["HSE06 single point with band energies (9 atoms, 108 k-points, bands at 3 k-points): 64 s on 16 vCPUs (AMD EPYC).", "HSE06+SOC single point with band energies (9 atoms, 108 k-points, bands at 1 k-point): 4.9 min on 16 vCPUs (AMD EPYC).", "Together these used 96 vCPU-minutes."]}}